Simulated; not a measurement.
{"formula": "LiPuVF6", "space_group": "P-31c", "property": "band gap", "method": {"name": "HSE06, without phonons or spin–orbit coupling", "program": "dft", "known_error": "We have no test on such magnets, and in our tests on four magnetic dioxides of actinides HSE06 missed the measured gap by 0.3 eV on average."}, "notes": ["Whether the gap is direct is judged in the zone of the magnetic cell, which is twice as large as the crystal's primitive cell and folds its bands.", "Excitations within a partly filled d shell can absorb light far below this gap.", "Spin–orbit coupling, which is left out, splits a partly filled f shell, and may change this gap markedly.", "The remaining notes are on the crystal's structure and ground state.", "A partly filled 5f shell has several states in r²SCAN, and a calculation can end in one that is up to 0.1 eV per atom above the lowest, with another gap and another ranking of the magnetic orders.", "r²SCAN puts the filled 5f levels of plutonium too high and the empty ones too low, so the real gap may be much wider than r²SCAN's, as it was by 1.5 to 2 eV in our tests of three dioxides.", "r²SCAN+U can choose the wrong magnetic order, or give one to a crystal that really has none."], "caution": "The crystal's structure or ground state is in some doubt; see the notes after the results.", "values": {"band_gap_eV": 2.68, "gap_type": "direct", "least_direct_gap_eV": 2.68, "band_gap_with_spin_orbit_eV": null, "sizes_of_the_largest_moments_within_atomic_spheres_μB": {"Pu": 4.42, "V": 2.26}}, "structure": {"cell": {"a": 5.21, "c": 10.285}, "sites": [["Li", "2c", "1/3", "2/3", 0.25], ["Pu", "2b", 0, 0, 0], ["V", "2d", "2/3", "1/3", 0.25], ["F", "12i", 0.0066, 0.3526, 0.1389]], "relaxed_in": "r²SCAN+U (U = 1 eV on V)", "starting_structure": "a calculated one from the Alexandria database"}, "ground_state": {"method": "r²SCAN+U", "program": "dft", "energy_above_hull_meV_per_atom": 65, "band_gap_eV": 1.06, "band_gap_with_spin_orbit_eV": 1.02, "magnetic_order": "antiferromagnetic"}, "notes_on_the_results": {"notes": ["HSE06 with spin–orbit coupling isn't set up here for magnets. The change that the coupling makes in r²SCAN+U would leave a gap of 2.64 eV, but what it does to this partly filled shell there needn't hold in HSE06.", "The remaining notes are on the crystal's structure and ground state.", "The ground state's moments on plutonium are the spins alone, without the orbital moments that spin–orbit coupling brings. The real moments on plutonium, and their order, may be quite different, or they may vanish.", "In its magnetic order, a distortion strains the crystal by up to 0.4% and shifts atoms by up to 0.03 Å, which is averaged out in the structure that is given."]}, "run_times": {"this_property": ["HSE06 single point with band energies, 2 runs (36 atoms, 16 k-points, bands at 6 k-points, spin-polarised): 11 to 12 min each on 16 vCPUs (AMD EPYC).", "PBEsol+U single point, 2 runs (36 atoms, 6 k-points, spin-polarised): 25 to 61 s each on 4 vCPUs (Intel Xeon).", "PBEsol+U search for the lowest filling of the orbitals (36 atoms, 6 k-points, spin-polarised, light settings): 3.1 min on 4 vCPUs (Intel Xeon).", "Together these used 6.4 vCPU-hours."]}}